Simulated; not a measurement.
{"formula": "C22H12S2", "space_group": "P1", "property": "relaxed structure and formation energy", "method": {"name": "r²SCAN+rVV10", "program": "dft", "known_error": "On molecular and organic crystals with hydrogen in our tests, none with a Hubbard U, it put 14 formation energies 0.1 eV per atom below their measured enthalpies, and made volumes 5% too small, on average. Its competing phases and elements may have used any of our builds. Put on one zero, their energies agreed within 0.13 meV per atom in nine of ten, but about one magnetic run in fifty ended in another state."}, "notes": ["The hull is built from a list of measured and predicted phases of these elements, in the same method. Most of those were relaxed by a learned potential and then loosely by DFT, which in a few left the potential's cell as it was.", "The formation energy leaves out zero-point energy, which matters with so much hydrogen.", "The cohesive energy is relative to free atoms, and not to free molecules.", "An organic compound can lie far above the hull and still keep, since its bonds change only over high barriers.", "The groups are judged by their atoms' distances, and leave out bonds to metals.", "A label such as C1 counts that element's sites, in the structure's order.", "The formation energy is relative to graphite, H₂ molecules and orthorhombic S₈.", "Our list of phases has no other structure of this formula, so none was compared."], "caution": "Some of these results are doubtful; see the notes after them.", "structure": {"cell": {"a": 6.137, "b": 7.416, "c": 16.067, "alpha": 91, "beta": 92.36, "gamma": 90.12}, "sites": [["C", "1a", 0, 0, 0], ["C", "1a", -0.0013, 0.3882, 0.3523], ["C", "1a", 0.061, 0.4922, 0.9915], ["C", "1a", 0.0816, 0.4528, 0.9067], ["C", "1a", 0.1235, 0.9746, 0.2273], ["C", "1a", 0.1361, 0.3658, 0.493], ["C", "1a", 0.1434, 0.3914, 0.6469], ["C", "1a", 0.1476, 0.3909, 0.7357], ["C", "1a", 0.1476, 0.0103, 0.145], ["C", "1a", 0.1648, 0.3373, 0.4082], ["C", "1a", 0.2103, 0.4965, 0.1363], ["C", "1a", 0.2268, 0.4528, 0.0502], ["C", "1a", 0.2798, 0.3693, 0.8792], ["C", "1a", 0.3074, 0.3389, 0.793], ["C", "1a", 0.3104, 0.8253, 0.5276], ["C", "1a", 0.3432, 0.8394, 0.4433], ["C", "1a", 0.3763, 0.4562, 0.1923], ["C", "1a", 0.4229, 0.3668, 0.0231], ["C", "1a", 0.4437, 0.3267, 0.9387], ["C", "1a", 0.4652, 0.8295, 0.9093], ["C", "1a", 0.4726, 0.8874, 0.5851], ["C", "1a", 0.4774, 0.8958, 0.6736], ["C", "1a", 0.4896, 0.8668, 0.8272], ["C", "1a", 0.5351, 0.9165, 0.4151], ["C", "1a", 0.5675, 0.3685, 0.1659], ["C", "1a", 0.5904, 0.3256, 0.0836], ["C", "1a", 0.6194, 0.8334, 0.0526], ["C", "1a", 0.6367, 0.872, 0.9683], ["C", "1a", 0.6699, 0.9576, 0.5556], ["C", "1a", 0.6701, 0.9617, 0.7096], ["C", "1a", 0.6863, 0.9481, 0.7984], ["C", "1a", 0.7002, 0.9757, 0.4707], ["C", "1a", 0.7682, 0.841, 0.1973], ["C", "1a", 0.778, 0.4973, 0.4643], ["C", "1a", 0.7859, 0.8769, 0.1112], ["C", "1a", 0.808, 0.4692, 0.3803], ["C", "1a", 0.8333, 0.9566, 0.9408], ["C", "1a", 0.8527, 0.9936, 0.8552], ["C", "1a", 0.9148, 0.4978, 0.8472], ["C", "1a", 0.9322, 0.8882, 0.2537], ["C", "1a", 0.9417, 0.4442, 0.5221], ["C", "1a", 0.9473, 0.4667, 0.7645], ["C", "1a", 0.9522, 0.4559, 0.6105], ["C", "1a", 0.9812, 0.9628, 0.0842], ["H", "1a", 0.018, 0.3651, 0.2863], ["H", "1a", 0.064, 0.5637, 0.1564], ["H", "1a", 0.1469, 0.0653, 0.9799], ["H", "1a", 0.1609, 0.7678, 0.5495], ["H", "1a", 0.2503, 0.0137, 0.2731], ["H", "1a", 0.2194, 0.7893, 0.3986], ["H", "1a", 0.2936, 0.0764, 0.1249], ["H", "1a", 0.3131, 0.2757, 0.3868], ["H", "1a", 0.3182, 0.7661, 0.9303], ["H", "1a", 0.361, 0.4911, 0.2577], ["H", "1a", 0.4586, 0.2804, 0.7726], ["H", "1a", 0.4722, 0.769, 0.073], ["H", "1a", 0.5567, 0.9291, 0.3489], ["H", "1a", 0.5921, 0.263, 0.9184], ["H", "1a", 0.621, 0.7752, 0.2168], ["H", "1a", 0.6307, 0.5603, 0.4857], ["H", "1a", 0.6956, 0.3338, 0.2113], ["H", "1a", 0.6829, 0.5117, 0.3353], ["H", "1a", 0.7364, 0.2592, 0.0631], ["H", "1a", 0.766, 0.5598, 0.8679], ["H", "1a", 0.8486, 0.0352, 0.4488], ["H", "1a", 0.9166, 0.8596, 0.3192], ["H", "1a", 0.9133, 0.5572, 0.0117], ["H", "1a", 1.0007, 0.0568, 0.8348], ["S", "1a", 0.2979, 0.82, 0.7459], ["S", "1a", 0.3224, 0.3152, 0.5738], ["S", "1a", 0.7643, 0.5217, 0.6827], ["S", "1a", 0.8539, 0.0209, 0.6361]], "relaxed_in": "r²SCAN+rVV10", "before_relaxation": {"source": "a measured one from the Crystallography Open Database", "space_group": "P1", "cell": {"a": 6.185, "b": 7.534, "c": 16.2, "alpha": 91, "beta": 92.44, "gamma": 90.1}, "sites": [["C", "1a", 0, 0, 0], ["C", "1a", 0.0003, 0.3815, 0.3561], ["C", "1a", 0.066, 0.494, 0.9921], ["C", "1a", 0.0857, 0.4508, 0.9071], ["C", "1a", 0.1243, 0.9728, 0.2243], ["C", "1a", 0.1342, 0.3591, 0.4956], ["C", "1a", 0.1423, 0.3876, 0.6484], ["C", "1a", 0.1443, 0.3884, 0.7377], ["C", "1a", 0.1467, 0.009, 0.1445], ["C", "1a", 0.1637, 0.3286, 0.4119], ["C", "1a", 0.2153, 0.4972, 0.136], ["C", "1a", 0.232, 0.4532, 0.0499], ["C", "1a", 0.2788, 0.3695, 0.8799], ["C", "1a", 0.306, 0.3353, 0.795], ["C", "1a", 0.3119, 0.8192, 0.5298], ["C", "1a", 0.3426, 0.8341, 0.4463], ["C", "1a", 0.3798, 0.4551, 0.1912], ["C", "1a", 0.4244, 0.3695, 0.023], ["C", "1a", 0.4458, 0.325, 0.9381], ["C", "1a", 0.4694, 0.8272, 0.9098], ["C", "1a", 0.4713, 0.8826, 0.587], ["C", "1a", 0.4806, 0.8931, 0.6749], ["C", "1a", 0.4919, 0.8633, 0.828], ["C", "1a", 0.534, 0.9111, 0.418], ["C", "1a", 0.5674, 0.3678, 0.1643], ["C", "1a", 0.5908, 0.3259, 0.0835], ["C", "1a", 0.6255, 0.8336, 0.051], ["C", "1a", 0.6397, 0.8686, 0.9688], ["C", "1a", 0.6672, 0.957, 0.5577], ["C", "1a", 0.6667, 0.9595, 0.7112], ["C", "1a", 0.6869, 0.9451, 0.7993], ["C", "1a", 0.6936, 0.9745, 0.4736], ["C", "1a", 0.773, 0.8394, 0.1961], ["C", "1a", 0.7843, 0.4906, 0.467], ["C", "1a", 0.7877, 0.8758, 0.1102], ["C", "1a", 0.8105, 0.4642, 0.3834], ["C", "1a", 0.8319, 0.9562, 0.9403], ["C", "1a", 0.8489, 0.9922, 0.8551], ["C", "1a", 0.9186, 0.4985, 0.8484], ["C", "1a", 0.9341, 0.8852, 0.251], ["C", "1a", 0.9405, 0.4394, 0.5245], ["C", "1a", 0.9495, 0.4652, 0.766], ["C", "1a", 0.9515, 0.4506, 0.6132], ["C", "1a", 0.9803, 0.9638, 0.0826], ["H", "1a", 0.0143, 0.3572, 0.3005], ["H", "1a", 0.0917, 0.549, 0.1554], ["H", "1a", 0.1256, 0.0527, 0.9823], ["H", "1a", 0.1814, 0.7757, 0.5479], ["H", "1a", 0.2311, 0.0088, 0.2626], ["H", "1a", 0.2412, 0.783, 0.4084], ["H", "1a", 0.2761, 0.0585, 0.1278], ["H", "1a", 0.2937, 0.2772, 0.3942], ["H", "1a", 0.3416, 0.7793, 0.9266], ["H", "1a", 0.3671, 0.4852, 0.2468], ["H", "1a", 0.4296, 0.2771, 0.7782], ["H", "1a", 0.4949, 0.7861, 0.0684], ["H", "1a", 0.5513, 0.9225, 0.3607], ["H", "1a", 0.5717, 0.2678, 0.9213], ["H", "1a", 0.6462, 0.7874, 0.214], ["H", "1a", 0.6589, 0.5427, 0.4851], ["H", "1a", 0.6762, 0.3362, 0.2036], ["H", "1a", 0.7058, 0.5034, 0.3448], ["H", "1a", 0.7173, 0.2701, 0.0664], ["H", "1a", 0.7936, 0.5492, 0.866], ["H", "1a", 0.8191, 0.0256, 0.4552], ["H", "1a", 0.9223, 0.8574, 0.3065], ["H", "1a", 0.9407, 0.5458, 0.0109], ["H", "1a", 0.9715, 0.048, 0.8375], ["S", "1a", 0.3, 0.8139, 0.747], ["S", "1a", 0.3186, 0.3077, 0.5764], ["S", "1a", 0.7679, 0.5211, 0.6842], ["S", "1a", 0.8496, 0.0197, 0.6374]]}}, "values": {"formation_energy_eV_per_atom": 0.051, "energy_above_hull_meV_per_atom": 159, "cohesive_energy_eV_per_atom": 5.61, "band_gap_eV": 1.38, "gap_is_direct": false, "least_direct_gap_eV": 1.44, "density_g_per_cm3": 1.55, "volume_Å3_per_atom": 10.15, "magnetic_order": "none", "covalent_groups_of_non_metals_per_formula_unit": {"C22H12S2": 1}, "dimensions_of_bonding": 0, "is_polar": true, "nearest_neighbours_Å": {"C–H": 1.08, "C–C": 1.37, "C–S": 1.73}, "neighbours": {"C1, C2, C3, C5, C9, C10, C11, C14, C15, C16, C17, C19, C20, C24, C25, C26, C27, C32, C33, C34, C36, C38, C39 and C40": "1 H at 1.08 to 1.09 Å and 2 C at 1.37 to 1.42 Å (C–C–C 118 to 122°)", "C4, C8, C12, C13, C18, C21, C28, C31, C35, C37, C41 and C44": "3 C at 1.38 to 1.45 Å", "C6, C7, C22, C23, C29, C30, C42 and C43": "2 C at 1.37 to 1.44 Å (114 to 122° apart) and 1 S at 1.73 to 1.75 Å", "H1, H2, H3, H4, H5, H6, H7, H8, H9, H10, H11, H12, H13, H14, H15, H16, H17, H18, H19, H20, H21, H22, H23 and H24": "1 C at 1.08 to 1.09 Å", "S1, S2, S3 and S4": "2 C at 1.73 to 1.75 Å (91° apart)"}, "lowest_mixture_of_other_formulas": [{"formula": "C", "share_of_atoms": 0.528}, {"formula": "CH4", "space_group": "I-43m", "share_of_atoms": 0.417, "formation_energy_eV_per_atom": -0.258, "structure_is_from": "the Materials Project"}, {"formula": "S", "share_of_atoms": 0.056}], "energy_above_that_mixture_meV_per_atom": 159}, "measured": ["Measured at 93 K: a = 6.185 Å, b = 7.534 Å, c = 16.200 Å, α = 91.00°, β = 92.44° and γ = 90.10° (Journal of the American Chemical Society, 2013; COD 4120795). The relaxed volume is 3.1% smaller. In the measured cell, the relaxed fractional coordinates put every atom but H within 0.07 Å of its measured place, and every H within 0.23 Å. A measured place of H is often rough, above all where it was found with X-rays, which hardly see H and put it too near the atom that it is bonded to.", "Measured: volume 10.47 Å³/atom (93 K, diffraction)."], "notes_on_the_results": {"notes": ["DFT reaches this structure both by itself and after a learned potential has taken the relaxation's first steps. No distortion of lower symmetry was looked for, except any that an order of spins or orbitals brings, so the crystal may be unstable against one.", "The strongest bonds, judged by their lengths, form separate C₂₂H₁₂S₂ groups, and the shortest contact between those is H–H at 2.28 Å. Between atoms other than H it is C–S at 3.27 Å.", "No moments survive from a start with parallel spins.", "The band gap is indirect, from Γ to a point near k = (0.33, 0, −0.5). The least direct gap lies at a point near k = (0.2, 0, −0.34). Here k is in the reciprocal axes of the conventional cell.", "In our tests on crystals of molecules, so narrow a gap in r²SCAN+rVV10 was typically 25 to 40% narrower than HSE06's, which may itself be too narrow."]}, "run_times": {"relaxation_and_ground_state": ["The learned potential PET-MAD, first guess at the structure, which DFT may not use (72 atoms): 1.9 min on 4 vCPUs (AMD EPYC).", "r²SCAN+rVV10 single point, 2 runs (72 atoms, spin-polarised): 31 s (18 k-points) and 33 s (12 k-points) on 16 vCPUs (AMD EPYC).", "r²SCAN+rVV10 relaxation, 4 runs (72 atoms): from 16 s (18 k-points, 2 steps) to 51 s (12 k-points, 11 steps) on 16 vCPUs (AMD EPYC), summing to 2.5 min.", "r²SCAN+rVV10 single point with band energies, 3 runs (72 atoms, 18 k-points): from 19 s (bands at 15 k-points) to 41 s (bands at 55 k-points) on 16 vCPUs (AMD EPYC), summing to 94 s.", "Together these used 89 vCPU-minutes."]}}